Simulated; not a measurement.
{"formula": "ZrCrB2", "space_group": "Amm2", "property": "magnetic ground state among collinear orders", "method": {"name": "r²SCAN", "program": "dft", "known_error": "On metals of V to Ni other than oxides and halides in our tests, it told rightly whether a magnet has a net moment or is an antiferromagnet in 82 of 96, made strong magnets' net moments 14% too large on average, and gave moments to 13 of 22 that have no magnetic order. Its competing phases and elements may have used any of our builds. Put on one zero, their energies agreed within 0.13 meV per atom in nine of ten, but about one magnetic run in fifty ended in another state."}, "notes": ["r²SCAN puts the magnetic metals Cr, Fe and Co too low in energy beside many of their compounds, so one that has been made can seem unstable, most of all where that element is among its competing phases."], "values": {"magnetic_order": "none", "kind_of_order_is_decided_in_this_method": true, "net_moment_μB_per_formula_unit": 0.0}, "structure": {"cell": {"a": 3.081, "b": 3.148, "c": 8.94}, "sites": [["Zr", "2a", 0, 0, 0], ["Cr", "2b", 0.5, 0, 0.284], ["B", "2a", 0, 0, 0.717], ["B", "2b", 0.5, 0, 0.621]], "relaxed_in": "r²SCAN", "starting_structure": "a guess, made by putting other elements into a known structure and scaling its cell"}, "ground_state": {"method": "r²SCAN", "program": "dft", "energy_above_hull_meV_per_atom": 276}, "notes_on_the_results": {"notes": ["No lower state came from starting with parallel or opposed spins."]}}